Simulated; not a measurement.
{"title": "First ligand exchange, on β-Si₃N₄(0001) with 6.0 NH₂ and 6.0 NH per nm²: WCl₅ binds at N–H and loses Cl as HCl", "sort": "first ligand exchange", "process": "Steps of this sort occur in a precursor's half-cycle of atomic layer deposition. These molecules and this surface are one of many combinations that were calculated for comparison, and need not be a working process.", "equation": "N–H* + WCl₅ → N–WCl₄* + HCl", "notation": "A star marks what is bound to the surface.", "surface": "β-Si₃N₄(0001) with 6.0 NH₂ and 6.0 NH per nm²", "molecules": ["WCl₅, tungsten pentachloride", "HCl, hydrogen chloride"], "series": [{"series": "on several surfaces: WCl₅ binds at X–H and loses Cl as HCl", "what_changes": "the surface", "here": "β-Si₃N₄(0001) with 6.0 NH₂ and 6.0 NH per nm²"}, {"series": "on β-Si₃N₄(0001) with 6.0 NH₂ and 6.0 NH per nm²: MCl₅ binds at N–H and loses Cl as HCl", "what_changes": "the central atom M", "here": "W"}, {"series": "on β-Si₃N₄(0001) with 6.0 NH₂ and 6.0 NH per nm²: a precursor of W binds at N–H and loses Cl as HCl", "what_changes": "the rest of the precursor", "here": "WCl₅"}], "method": {"slab": "The slab was cut from the bulk crystal, with five atomic planes. Its lowest layers are held at the bulk's places, and their cut bonds are capped with H. Its top was annealed with the learned potential PET-MAD-S 1.6, and r²SCAN+rVV10 then chose among several forms. The cell has r²SCAN+rVV10's own lattice constants. The crystal's own narrow channels run straight through the slab, to its held back. For this record DFT relaxed all but the 60 held atoms of the slab's 159 (Si₄₅N₆₉H₄₅), in a periodic cell of 13.16 by 13.16 Å at 120° (1.50 nm²) that is 25 Å high.", "dft": "Plane-wave PAW DFT in our DFT code, with a cutoff of 510 eV (around which the plane waves fade out), the Γ point alone, Gaussian smearing of 0.01 eV and a dipole correction. Each gas is one molecule in a box, at the same cutoff. Structures were converged on r²SCAN+rVV10's own forces, to 0.03 eV/Å unless a doubt says otherwise, by our optimiser, in which a learned potential only chooses the next point. Each energy is then a single point with a search for lower electronic states, magnetic ones included. The values in HSE06-D3(BJ), rev-vdW-DF2 and RPBE are such single points on r²SCAN+rVV10's structures, and not those methods' own minima or saddles. RPBE has no dispersion term, so can put a state that dispersion binds, as it does a large adsorbed molecule, far too high.", "search": "Paths were searched with the potential PET-MAD (PET-MAD-S 1.6, learned from r²SCAN without spin), with D3(BJ) added. From 26 choices of reacting atoms it relaxed 224 poses with the bonds half made, tried to climb from 39 of them to saddles, and drove the bonds from 20 other starts, and found 19 paths, repeats included. The choices were of these sorts: at an NH₂ bonded to one Si, with that group's own hydrogen; at an NH₂ bonded to one Si, with the proton brought to an NH bonded to two Si; at an NH₂ bonded to one Si, with the proton brought to an NH₂ bonded to one Si; at an NH bonded to two Si, with that group's own hydrogen; at an NH bonded to two Si, with the proton brought to an NH₂ bonded to one Si; at an NH bonded to two Si, with the proton brought to an NH bonded to two Si; at an NH bonded to two Si, with that group's own hydrogen, from a start that also touches an NH₂ bonded to one Si; at an NH₂ bonded to one Si, with that group's own hydrogen, from a start that also touches an NH bonded to two Si; and 1 more. A second learned potential made 188 further searches for saddles and relaxed 200 poses of the adsorbed gas. The path that is given began as the second potential's proposal. 8 of the lowest paths were then tried in DFT. The record gives one that runs downhill from the gas if there is one, and otherwise the lowest, preferring those without side reactions. Each saddle has a negative curvature in DFT, and was followed down on both sides. A lower path, or another reaction altogether, may exist. Any barrier between the gas and the path's start wasn't searched for in DFT.", "clusters": "A value “on a cluster” is the slab's in HSE06-D3(BJ), plus the named method's less HSE06-D3(BJ)'s on H15Cl5N5Si4W, which is cut from each structure around the reacting atoms, with H on its 10 cut bonds. A gas is its own cluster. Those runs are our DFT code's, all-electron and scalar-relativistic, with the functionals in x2c-TZVPPall with added diffuse functions, and with no counterpoise correction. Whatever the cluster leaves out, such as most of a molecule's binding by dispersion, stays the hybrid's. As a test of the cut, the change from r²SCAN+rVV10 to HSE06-D3(BJ) in the barrier differs by 0.04 eV between cluster and slab, or 7% of that value.", "zero_point_terms": "They are harmonic, from the vibrations of 14 atoms at and around the reacting bonds, with all the others held. Each is for r²SCAN+rVV10's own states, and needn't suit a method whose value is between others.", "warnings": "The optimiser's points go through the program's interface for dynamics, which can warn of a trajectory's energy whenever the search jumps to an unrelated structure. A real change of electronic state at a given structure shows against its single point, and is then listed as a doubt."}, "known_errors": ["This sort of step missed our check against measurements. Against 4 measured apparent activation energies, of silanes with silica's OH and of water with Al–CH₃, with zero-point terms added, r²SCAN+rVV10 was off by 0.27 eV on average (31% of their mean size), and too low in 2. On the same structures the error was 0.26 eV (30%) in HSE06-D3(BJ), 0.28 eV (33%) in rev-vdW-DF2, 0.48 eV (56%) in RPBE. Of 5 differences over 0.3 eV between those cases, r²SCAN+rVV10 had the right sign in 3, and was off by 0.45 eV (55%) on average. One reference was measured in supercritical CO₂, and one is our slope through two measured rates. No barrier of a metal precursor, or on a nitride, was checked. As a rough test of energies, one molecule's ligand exchanges in r²SCAN+rVV10 released this share of a whole cycle's measured heat, which includes the film's condensation: 72% for Al₂O₃.", "In 97 random steps of this kind, searched with one potential, a second search with twice the tries found a path more than 0.1 eV lower, or one with no barrier, in 16, where barriers averaged 0.9 eV. Three slower ones hadn't ended, and neither search can find a mechanism that wasn't among its routes.", "On our structures, mostly of non-metals, VASP's single points repeated 133 of r²SCAN+rVV10's barriers to 0.008 eV on average (1% of their mean size), and 159 reaction energies to 0.012 eV (1%). A finer k-mesh moved such values by under 0.01 eV on average (under 1%), and by 0.17 eV at most.", "Energies are electronic ones, extrapolated to no smearing, with no zero-point, thermal or entropy terms and no spin–orbit coupling. They hold for this slab and coverage, and the slab's size wasn't varied for this case."], "doubts": ["Some of these results are doubtful; see the notes after them."], "reacting_bonds": {"site_and_mechanism": "at an NH₂ bonded to one Si, with the proton brought to an NH bonded to two Si (as the search began, since a pair that it drew together doesn't meet on the path)", "bonds_to_form": ["W160–N134"], "bonds_to_break": ["N134–H137", "W160–Cl162"], "pairs_that_the_search_drew_together": ["H137–Cl162", "H137–N104"]}, "outcome": "Two saddles were found on the path.", "values": [{"quantity": "barrier", "definition": "The energy of saddle 2 less that of intermediate 2. It's the path's largest rise from a minimum to a later saddle. In RPBE, another of the path's saddles or minima gives a larger value, which is the one given.", "eV": {"r²SCAN+rVV10": 0.53, "HSE06-D3(BJ)": 0.52, "rev-vdW-DF2": 0.53, "RPBE": 0.66, "ωB97M-V on a cluster": 0.57}, "agreement": "The slab's 3 methods with dispersion span 0.01 eV, or 2% of r²SCAN+rVV10's value.", "zero_point_term_to_add_eV": {"r²SCAN+rVV10": -0.03}}, {"quantity": "saddle's energy from the gas", "definition": "The energy of saddle 2 less that of the reactants apart. It's negative where the saddle lies below the gas's level.", "eV": {"r²SCAN+rVV10": -1.06, "HSE06-D3(BJ)": -1.34, "rev-vdW-DF2": -0.82, "ωB97M-V on a cluster": -1.21}, "zero_point_term_to_add_eV": {"r²SCAN+rVV10": 0.0}}, {"quantity": "reverse barrier", "definition": "The energy of saddle 1 less that of intermediate 2. It's the largest such rise on the way back from the path's end.", "eV": {"r²SCAN+rVV10": 0.31, "HSE06-D3(BJ)": 0.37, "rev-vdW-DF2": 0.28, "RPBE": 0.28, "ωB97M-V on a cluster": 0.49}, "agreement": "The slab's 3 methods with dispersion span 0.09 eV, or 29% of r²SCAN+rVV10's value.", "zero_point_term_to_add_eV": {"r²SCAN+rVV10": -0.11}}, {"quantity": "adsorption energy", "definition": "The energy of the path's start less that of the reactants apart. It's negative where the gas binds, before it reacts. Only places near the reacting sites were searched.", "eV": {"r²SCAN+rVV10": -1.57, "HSE06-D3(BJ)": -1.79, "rev-vdW-DF2": -1.36, "RPBE": -0.04, "ωB97M-V on a cluster": -1.71}, "agreement": "The slab's 3 methods with dispersion agree on the sign, and span 0.43 eV, or 27% of r²SCAN+rVV10's value. RPBE, without dispersion, has the same sign as r²SCAN+rVV10.", "zero_point_term_to_add_eV": {"r²SCAN+rVV10": 0.06}}, {"quantity": "reaction energy", "definition": "The energy of the products apart less that of the reactants apart. It's negative where the step releases energy. The surface after was relaxed from this path's end, and may not be in its lowest form.", "eV": {"r²SCAN+rVV10": -1.68, "HSE06-D3(BJ)": -2.11, "rev-vdW-DF2": -1.53, "RPBE": -0.67, "ωB97M-V on a cluster": -2.12}, "agreement": "The slab's 3 methods with dispersion agree on the sign, and span 0.58 eV, or 35% of r²SCAN+rVV10's value. RPBE, without dispersion, has the same sign as r²SCAN+rVV10.", "zero_point_term_to_add_eV": {"r²SCAN+rVV10": -0.11}}, {"quantity": "reaction energy before anything leaves", "definition": "The energy of the path's end less that of the reactants apart. At the path's end the acid is a salt, with its proton on N104, 3.3 Å from the halide.", "eV": {"r²SCAN+rVV10": -1.07, "HSE06-D3(BJ)": -1.36, "rev-vdW-DF2": -0.84, "ωB97M-V on a cluster": -1.23}, "zero_point_term_to_add_eV": {"r²SCAN+rVV10": 0.0}}, {"quantity": "desorption energy of what leaves", "definition": "The energy of the products apart less that of the path's end. It includes the surface's relaxation afterwards, and no barrier to it was searched for. At the path's end the acid is a salt, with its proton on N104, 3.3 Å from the halide.", "eV": {"HSE06-D3(BJ)": -0.75, "rev-vdW-DF2": -0.68, "RPBE": -1.29, "ωB97M-V on a cluster": -0.89}, "zero_point_term_to_add_eV": {"r²SCAN+rVV10": -0.11}}], "rate_constants": {"about": "log₁₀ of rates in s⁻¹ over one saddle at one site, by harmonic transition-state theory. Each takes its method's energies, and r²SCAN+rVV10's quantum vibrations of the atoms that the zero-point terms cover, with those under 50 cm⁻¹ raised to that. The spread is that of the methods with dispersion. It isn't the whole error, since tunnelling, other paths, anharmonic motion and the other atoms' entropy are left out. None is given where a barrier is too low for the theory, or from a molecule that the method binds by under 3kT. They haven't been checked against measurements, and aren't rates of growth or etching.", "tables": [{"of": "From the gas over saddle 2. It's for a free site and an ideal gas at 1 Torr, and holds while adsorbed molecules mostly desorb again. None is given where they would mostly fill the site.", "rates": [{"celsius": 400, "log10_per_second": {"r²SCAN+rVV10": null, "HSE06-D3(BJ)": null, "rev-vdW-DF2": 4.4, "RPBE": -6.5, "ωB97M-V on a cluster": null}}]}, {"of": "From intermediate 2 over saddle 2. In RPBE another saddle or minimum gives a larger rise, so there the step is probably slower.", "rates": [{"celsius": 100, "log10_per_second": {"r²SCAN+rVV10": 5.6, "HSE06-D3(BJ)": 5.7, "rev-vdW-DF2": 5.5, "RPBE": null, "ωB97M-V on a cluster": 5.0}, "spread_in_decades": 0.7}, {"celsius": 200, "log10_per_second": {"r²SCAN+rVV10": 7.0, "HSE06-D3(BJ)": 7.1, "rev-vdW-DF2": 7.0, "RPBE": null, "ωB97M-V on a cluster": 6.6}, "spread_in_decades": 0.5}, {"celsius": 300, "log10_per_second": {"r²SCAN+rVV10": 8.0, "HSE06-D3(BJ)": 8.0, "rev-vdW-DF2": 7.9, "RPBE": null, "ωB97M-V on a cluster": 7.6}, "spread_in_decades": 0.4}, {"celsius": 400, "log10_per_second": {"r²SCAN+rVV10": 8.6, "HSE06-D3(BJ)": 8.7, "rev-vdW-DF2": 8.6, "RPBE": null, "ωB97M-V on a cluster": 8.3}, "spread_in_decades": 0.4}]}]}, "notes": ["Where two minima follow each other on the path, the saddle between them wasn't located. They can differ in conformation or in bonding."], "states": {"about": "All of these are r²SCAN+rVV10's, unless a key names another method. An atom's number is its place in the cell, and a bonded neighbour is any atom within about 1.3 times the sum of the covalent radii, which at a saddle can be a mere contact. Energies count from the surface before the step, with any arriving gas far away. An imaginary wavenumber is from DFT's curvature along a direction that the optimiser's model gave, so its size is a lower limit. Stiff vibrations are the harmonic ones above 1300 cm⁻¹, of the atoms around the reacting bonds alone. Atoms' moments are Hirshfeld's. A slab's gap and edges are those of the whole thin slab at its k-points, surface states and underside included, so they aren't the material's own. Where a molecule has no bound empty level, its LUMO is a state of its box. The dipole is the whole cell's, and is positive where its positive end is on top.", "in_order": [{"state": "the surface before the step", "is": "a minimum", "lengths_Å": {"N134–H137": 1.01, "H137–N104": 3.8}, "stiff_vibrations_per_cm": [1537, 3419, 3521, 3624], "bonded_neighbours_Å": {"N104": "H128 1.02, Si68 1.71, Si91 1.71", "N134": "H140 1.01, H137 1.01, Si86 1.73", "H137": "N134 1.01"}, "bader_charges_e": {"N104": -2.03, "N134": -1.57, "H137": 0.36}, "gap_eV": {"r²SCAN+rVV10": 3.73, "HSE06-D3(BJ)": 4.21}, "band_edges_from_the_vacuum_eV": {"r²SCAN+rVV10": {"highest_filled": -4.25, "lowest_empty": -0.52}, "HSE06-D3(BJ)": {"highest_filled": -4.84, "lowest_empty": -0.63}}, "dipole_e_Å": 0.76}, {"state": "the arriving gas", "is": "a molecule of WCl₅", "lengths_Å": {"W160–Cl162": 2.24}, "bonded_neighbours_Å": {"W160": "Cl165 2.23, Cl164 2.23, Cl162 2.24, Cl163 2.31, Cl161 2.31", "Cl162": "W160 2.24"}, "bader_charges_e": {"W160": 2.25, "Cl162": -0.43}, "moments_muB": {"molecule": 1.0, "W160": 0.74}, "homo_lumo_gap_eV": {"r²SCAN+rVV10": 0.53, "HSE06-D3(BJ)": 1.55}}, {"state": "the path's start", "is": "a minimum", "energy_eV": -1.57, "lengths_Å": {"W160–N134": 2.25, "N134–H137": 1.04, "W160–Cl162": 2.31, "H137–Cl162": 2.9, "H137–N104": 1.89}, "stiff_vibrations_per_cm": [1574, 3105, 3342, 3400], "bonded_neighbours_Å": {"N104": "H128 1.02, Si68 1.72, Si91 1.73", "N134": "H140 1.02, H137 1.04, Si86 1.82, W160 2.25", "H137": "N134 1.04", "W160": "N134 2.25, Cl165 2.27, Cl164 2.28, Cl162 2.31, Cl161 2.32, Cl163 2.34", "Cl162": "W160 2.31"}, "bader_charges_e": {"N104": -2.01, "N134": -1.54, "H137": 0.45, "W160": 2.35, "Cl162": -0.53, "sum over the atoms from the gas": -0.23}, "moments_muB": {"cell": 1.0, "W160": 0.76}, "gap_eV": {"r²SCAN+rVV10": 0.46, "HSE06-D3(BJ)": 1.28}, "dipole_e_Å": -0.26}, {"state": "saddle 1", "is": "a saddle", "energy_eV": -1.28, "lengths_Å": {"W160–N134": 2.12, "N134–H137": 1.32, "W160–Cl162": 2.33, "H137–Cl162": 3.07, "H137–N104": 1.3}, "angles_deg": {"H137–N134–W160": 115, "Cl162–W160–N134": 87}, "imaginary_wavenumber_per_cm": 1112, "stiff_vibrations_per_cm": [1497, 1614, 3154, 3378], "bonded_neighbours_Å": {"N104": "H128 1.04, H137 1.30, Si68 1.78, Si91 1.79", "N134": "H140 1.03, H137 1.32, Si86 1.79, W160 2.12", "H137": "N104 1.30, N134 1.32", "W160": "N134 2.12, Cl165 2.28, Cl164 2.32, Cl161 2.32, Cl162 2.33, Cl163 2.38", "Cl162": "W160 2.33"}, "bader_charges_e": {"N104": -1.9, "N134": -1.62, "H137": 0.49, "W160": 2.37, "Cl162": -0.56}, "moments_muB": {"cell": 1.0, "W160": 0.76}, "gap_eV": {"r²SCAN+rVV10": 0.57, "HSE06-D3(BJ)": 1.59}, "dipole_e_Å": -0.59}, {"state": "intermediate 1", "is": "a minimum", "energy_eV": -1.53, "lengths_Å": {"W160–N134": 2.01, "N134–H137": 1.88, "W160–Cl162": 2.36, "H137–Cl162": 3.24, "H137–N104": 1.04}}, {"state": "intermediate 2", "is": "a minimum", "energy_eV": -1.59, "lengths_Å": {"W160–N134": 2.0, "N134–H137": 1.94, "W160–Cl162": 2.37, "H137–Cl162": 4.11, "H137–N104": 1.04}, "stiff_vibrations_per_cm": [1598, 2953, 3134, 3393], "bonded_neighbours_Å": {"N104": "H137 1.04, H128 1.05, Si68 1.82, Si91 1.84", "N134": "H140 1.02, Si86 1.76, W160 2.00", "H137": "N104 1.04", "W160": "N134 2.00, Cl165 2.31, Cl164 2.31, Cl162 2.37, Cl163 2.37, Cl161 2.39", "Cl162": "W160 2.37"}, "bader_charges_e": {"N104": -1.79, "N134": -1.63, "H137": 0.46, "W160": 2.38, "Cl162": -0.6}, "moments_muB": {"cell": 1.0, "W160": 0.78}, "gap_eV": {"r²SCAN+rVV10": 0.64, "HSE06-D3(BJ)": 1.68}, "dipole_e_Å": -1.03}, {"state": "saddle 2", "is": "a saddle", "energy_eV": -1.06, "lengths_Å": {"W160–N134": 1.88, "N134–H137": 2.17, "W160–Cl162": 3.38, "H137–Cl162": 3.39, "H137–N104": 1.03}, "angles_deg": {"H137–N134–W160": 119, "Cl162–W160–N134": 60}, "imaginary_wavenumber_per_cm": 34, "stiff_vibrations_per_cm": [1568, 2633, 3199, 3333], "bonded_neighbours_Å": {"N104": "H137 1.03, H128 1.04, Si68 1.84, Si91 1.86", "N134": "H140 1.07, Si86 1.78, W160 1.88", "H137": "N104 1.03", "W160": "N134 1.88, Cl164 2.26, Cl165 2.27, Cl161 2.34, Cl163 2.36", "Cl162": "none"}, "bader_charges_e": {"N104": -1.72, "N134": -1.62, "H137": 0.43, "W160": 2.3, "Cl162": -0.73}, "moments_muB": {"cell": 1.0, "W160": 0.78}, "gap_eV": {"r²SCAN+rVV10": 1.48, "HSE06-D3(BJ)": 2.51}, "dipole_e_Å": -0.83}, {"state": "the path's end", "is": "a minimum", "energy_eV": -1.07, "lengths_Å": {"W160–N134": 1.87, "N134–H137": 2.23, "W160–Cl162": 3.67, "H137–Cl162": 3.35, "H137–N104": 1.03}, "stiff_vibrations_per_cm": [1571, 2398, 3123, 3350], "bonded_neighbours_Å": {"N104": "H137 1.03, H128 1.04, Si68 1.83, Si91 1.86", "N134": "H140 1.08, Si86 1.80, W160 1.87", "H137": "N104 1.03", "W160": "N134 1.87, Cl165 2.26, Cl164 2.27, Cl161 2.35, Cl163 2.36", "Cl162": "none"}, "bader_charges_e": {"N104": -1.72, "N134": -1.6, "H137": 0.42, "W160": 2.29, "Cl162": -0.73}, "moments_muB": {"cell": 1.0, "W160": 0.78}, "gap_eV": {"r²SCAN+rVV10": 1.53, "HSE06-D3(BJ)": 2.57}, "dipole_e_Å": -0.76}, {"state": "the surface after the step", "is": "a minimum", "lengths_Å": {"W160–N134": 1.74}, "stiff_vibrations_per_cm": [1596, 2944, 3176], "bonded_neighbours_Å": {"N104": "H140 1.03, H128 1.05, Si68 1.81, Si91 1.84", "N134": "Si86 1.74, W160 1.74", "W160": "N134 1.74, Cl164 2.34, Cl165 2.34, Cl163 2.35, Cl161 2.37"}, "bader_charges_e": {"N104": -1.79, "N134": -1.55, "W160": 2.26}, "moments_muB": {"cell": 1.0, "W160": 0.79}, "gap_eV": {"r²SCAN+rVV10": 1.76, "HSE06-D3(BJ)": 2.78}, "band_edges_from_the_vacuum_eV": {"r²SCAN+rVV10": {"highest_filled": -5.09, "lowest_empty": -3.33}, "HSE06-D3(BJ)": {"highest_filled": -5.79, "lowest_empty": -3.01}}, "dipole_e_Å": -0.87, "other_bonds_since_the_reactants": "N104–H140 formed, and N134–H140 parted"}, {"state": "the leaving gas", "is": "a molecule of HCl", "lengths_Å": {"H137–Cl162": 1.28}, "stiff_vibrations_per_cm": [2970], "bonded_neighbours_Å": {"H137": "Cl162 1.28", "Cl162": "H137 1.28"}, "bader_charges_e": {"H137": 0.29, "Cl162": -0.29}, "homo_lumo_gap_eV": {"r²SCAN+rVV10": 7.77, "HSE06-D3(BJ)": 8.29}}]}, "structures": {"about": "Positions in Å of the reacting groups and the atoms that hold them, with the vacuum along +z. The slab is periodic in its plane, so two bonded atoms may be printed a cell apart. The minima and saddles are r²SCAN+rVV10's.", "the path's start": "Si68 2.67 7.40 11.56; Si86 1.52 9.85 13.02; Si91 1.14 5.14 13.02; N104 2.18 6.51 12.96; H128 2.98 6.38 13.59; N134 2.01 8.86 14.47; H137 1.74 7.89 14.17; H140 3.03 8.84 14.39; W160 1.83 8.83 16.71; Cl161 -0.04 7.46 16.55; Cl162 3.22 7.00 16.50; Cl163 3.68 10.26 16.67; Cl164 0.40 10.61 16.58; Cl165 1.88 8.70 18.98", "saddle 1": "Si68 2.68 7.42 11.54; Si86 1.51 9.82 13.04; Si91 1.12 5.14 13.03; N104 2.18 6.58 13.03; H128 3.03 6.31 13.55; N134 1.98 8.75 14.40; H137 1.87 7.58 13.80; H140 3.01 8.76 14.36; W160 1.77 8.71 16.52; Cl161 -0.11 7.36 16.52; Cl162 3.12 6.81 16.49; Cl163 3.71 10.08 16.48; Cl164 0.31 10.51 16.42; Cl165 1.87 8.82 18.79", "saddle 2": "Si68 2.69 7.44 11.52; Si86 1.52 9.90 13.02; Si91 1.08 5.03 13.01; N104 2.10 6.59 13.04; H128 2.89 6.54 13.70; N134 1.90 9.10 14.57; H137 1.47 7.25 13.51; H140 2.86 8.63 14.63; W160 1.46 9.23 16.39; Cl161 0.27 7.22 16.58; Cl162 4.25 7.58 15.43; Cl163 2.44 11.35 16.75; Cl164 -0.51 10.28 16.74; Cl165 2.56 8.59 18.27", "the path's end": "Si68 2.69 7.44 11.52; Si86 1.51 9.90 13.03; Si91 1.09 5.04 13.02; N104 2.10 6.60 13.03; H128 2.88 6.58 13.71; N134 1.85 9.12 14.62; H137 1.45 7.25 13.48; H140 2.80 8.62 14.74; W160 1.27 9.34 16.38; Cl161 0.04 7.35 16.58; Cl162 4.27 7.55 15.26; Cl163 2.28 11.43 16.78; Cl164 -0.69 10.42 16.73; Cl165 2.49 8.58 18.12"}, "notes_on_the_results": {"doubts": ["Off the path, the search met a minimum at -1.93 eV in r²SCAN+rVV10, in which bonds have already changed (H137–N143 formed, and N134–H137 parted). So there may be an easier way, and no value counts from it.", "The products apart lie below the path's end, so the surface or the molecule has rearranged, and the desorption energy is no plain binding energy.", "By the surface after the step, N134–H140 parted too. The equation doesn't show that, and the energies include it."]}, "run_times": ["search for the step's paths with the learned potential PET-MAD and D3(BJ) (165 atoms): 9,448 s on 16 vCPUs (Intel Xeon).", "first guesses at the step's saddles with the learned potential PET-MAD and D3(BJ) (165 atoms): 693 s on 16 vCPUs (AMD EPYC).", "searches for saddles and their ends with a learned potential, and not DFT, 3 runs (165 atoms): 36 to 569 s each on one shared H100.", "turning groups about their bonds, with no energies: 3 s on 4 vCPUs (Intel Xeon).", "relaxations with a learned potential, and not DFT, 2 runs (163 to 165 atoms): 44 to 49 s each on one shared H100.", "checks of the proposed structures with the learned potential PET-MAD and D3(BJ), 2 runs (165 atoms): 50 to 341 s each on 8 vCPUs (AMD EPYC).", "r²SCAN+rVV10 relaxation in our DFT code, with the learned potential PET-MAD choosing the steps, 9 runs (159 to 165 atoms): 33 to 560 s each on 16 vCPUs (AMD EPYC).", "r²SCAN+rVV10 single point in our DFT code, with a search for lower electronic states, 15 runs (159 to 165 atoms): 46 to 185 s each on 16 vCPUs (AMD EPYC).", "r²SCAN+rVV10 relaxation of a molecule in our DFT code, with the learned potential PET-MAD choosing the steps, 2 runs (2 to 6 atoms): 21 to 114 s each on 8 vCPUs (AMD EPYC).", "r²SCAN+rVV10 single point of a molecule in our DFT code, with a search for lower electronic states, 2 runs (2 to 6 atoms): 16 to 55 s each on 8 vCPUs (AMD EPYC).", "r²SCAN+rVV10 search for saddles and their ends in our DFT code, with the learned potential PET-MAD choosing the steps (165 atoms): 5,519 s on 16 vCPUs (AMD EPYC).", "search for the lowest product with the learned potential PET-MAD and D3(BJ) (165 atoms): 467 s on 16 vCPUs (Intel Xeon).", "rev-vdW-DF2 single point of a molecule in our DFT code, with a search for lower electronic states, 2 runs (2 to 6 atoms): 14 to 60 s each on 8 vCPUs (AMD EPYC).", "RPBE single point of a molecule in our DFT code, with a search for lower electronic states, 2 runs (2 to 6 atoms): 10 to 35 s each on 8 vCPUs (AMD EPYC).", "HSE06-D3(BJ) single point of a molecule in our DFT code, with a search for lower electronic states (6 atoms): 20 s on one H200.", "HSE06-D3(BJ) single point of a molecule in our DFT code, with a search for lower electronic states (2 atoms): 17 s on 8 vCPUs (AMD EPYC).", "rev-vdW-DF2 single point in our DFT code, with a search for lower electronic states, 3 runs (159 to 165 atoms): 39 to 130 s each on 16 vCPUs (AMD EPYC).", "RPBE single point in our DFT code, with a search for lower electronic states, 3 runs (159 to 165 atoms): 32 to 82 s each on 16 vCPUs (AMD EPYC, Intel Xeon).", "HSE06-D3(BJ) single point in our DFT code, with a search for lower electronic states, 3 runs (159 to 165 atoms): 13 to 34 s each on one H200.", "rev-vdW-DF2 single points on 5 structures in our DFT code, with a search for lower electronic states (165 atoms): 514 s on 16 vCPUs (AMD EPYC).", "RPBE single points on 5 structures in our DFT code, with a search for lower electronic states (165 atoms): 290 s on 16 vCPUs (AMD EPYC).", "HSE06-D3(BJ) single points on 5 structures in our DFT code, with a search for lower electronic states (165 atoms): 68 s on one H200.", "r²SCAN+rVV10 force constants by finite differences in our DFT code, 8 runs (159 to 165 atoms): 378 to 1,863 s each on 16 vCPUs (AMD EPYC).", "r²SCAN+rVV10 force constants by finite differences in our DFT code, 2 runs (2 to 6 atoms): 33 to 316 s each on 8 vCPUs (AMD EPYC).", "single points of a molecule or a capped cluster in HSE06-D3(BJ), ωB97M-V, r²SCAN+rVV10, in a triple-zeta basis, in our DFT code, 10 runs (2 to 30 atoms): 7 to 570 s each on 8 vCPUs (AMD EPYC)."]}